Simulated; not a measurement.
{"title": "First ligand exchange, on β-Si₃N₄(0001) with 6.0 OH and 6.0 NH per nm²: ZnEt₂ binds at O–H and loses Et as C₂H₆", "sort": "first ligand exchange", "process": "Steps of this sort occur in a precursor's half-cycle of atomic layer deposition. These molecules and this surface are one of many combinations that were calculated for comparison, and need not be a working process.", "equation": "O–H* + ZnEt₂ → O–ZnEt* + C₂H₆", "notation": "A star marks what is bound to the surface. Et is ethyl.", "surface": "β-Si₃N₄(0001) with 6.0 OH and 6.0 NH per nm²", "molecules": ["ZnEt₂, diethylzinc (DEZ)", "C₂H₆, ethane"], "series": [{"series": "on several surfaces: ZnEt₂ binds at X–H and loses Et as C₂H₆", "what_changes": "the surface", "here": "β-Si₃N₄(0001) with 6.0 OH and 6.0 NH per nm²"}], "method": {"slab": "The slab was cut from the bulk crystal, with five atomic planes. Its lowest layers are held at the bulk's places, and their cut bonds are capped with H. Its top was annealed with the learned potential PET-MAD-S 1.6, and r²SCAN+rVV10 then chose among several forms. The cell has r²SCAN+rVV10's own lattice constants. The crystal's own narrow channels run straight through the slab, to its held back. Its lowest empty level lies at its back. For this record DFT relaxed all but the 60 held atoms of the slab's 150 (Si₄₅N₆₀H₃₆O₉), in a periodic cell of 13.16 by 13.16 Å at 120° (1.50 nm²) that is 25 Å high.", "dft": "Plane-wave PAW DFT in our DFT code, with a cutoff of 540 eV (around which the plane waves fade out), the Γ point alone, Gaussian smearing of 0.01 eV and a dipole correction. Each gas is one molecule in a box, at the same cutoff. Structures were converged on r²SCAN+rVV10's own forces, to 0.03 eV/Å unless a doubt says otherwise, by our optimiser, in which a learned potential only chooses the next point. Each energy is then a single point with a search for lower electronic states, magnetic ones included. The values in HSE06-D3(BJ), rev-vdW-DF2, RPBE and ωB97M-V are such single points on r²SCAN+rVV10's structures, and not those methods' own minima or saddles. RPBE has no dispersion term, so can put a state that dispersion binds, as it does a large adsorbed molecule, far too high.", "search": "Paths were searched with the potential PET-MAD (PET-MAD-S 1.6, learned from r²SCAN without spin), with D3(BJ) added. From 4 choices of reacting atoms it relaxed 205 poses with the bonds half made, tried to climb from 32 of them to saddles, and drove the bonds from 20 other starts, and found 49 paths, repeats included. The choices were of these sorts: at an OH bonded to one Si, with that group's own hydrogen; at an OH bonded to one Si, with that group's own hydrogen, from a start that also touches an OH bonded to one Si. A second learned potential made 188 further searches for saddles and relaxed 200 poses of the adsorbed gas. The path that is given began as the second potential's proposal. 10 of the lowest paths were then tried in DFT. The record gives one that runs downhill from the gas if there is one, and otherwise the lowest, preferring those without side reactions. Each saddle has a negative curvature in DFT, and was followed down on both sides. A lower path, or another reaction altogether, may exist. Any barrier between the gas and the path's start wasn't searched for in DFT.", "clusters": "A value “on a cluster” is the slab's in ωB97M-V, plus the named method's less ωB97M-V's on C4H17NO2Si2Zn, which is cut from each structure around the reacting atoms, with H on its 5 cut bonds. A gas is its own cluster. Those runs are our DFT code's, all-electron and scalar-relativistic, with the functionals in x2c-TZVPPall with added diffuse functions, and with no counterpoise correction. CCSD(T) is on restricted Hartree–Fock orbitals, with a frozen core and frozen natural orbitals, in x2c-TZVPPall, and MP2 adds the step to x2c-QZVPPall with diffuse functions, without extrapolating. Whatever the cluster leaves out, such as most of a molecule's binding by dispersion, stays the hybrid's. As a test of the cut, the change from r²SCAN+rVV10 to ωB97M-V in the barrier differs by 0.01 eV between cluster and slab, or 2% of that value.", "zero_point_terms": "They are harmonic, from the vibrations of 17 atoms at and around the reacting bonds, with all the others held. Each is for r²SCAN+rVV10's own states, and needn't suit a method whose value is between others. None is given for a value whose free molecule isn't wholly among those atoms.", "warnings": "The optimiser's points go through the program's interface for dynamics, which can warn of a trajectory's energy whenever the search jumps to an unrelated structure. A real change of electronic state at a given structure shows against its single point, and is then listed as a doubt."}, "known_errors": ["This sort of step missed our check against measurements. Against 4 measured apparent activation energies, of silanes with silica's OH and of water with Al–CH₃, with zero-point terms added, r²SCAN+rVV10 was off by 0.27 eV on average (31% of their mean size), and too low in 2. On the same structures the error was 0.26 eV (30%) in HSE06-D3(BJ), 0.28 eV (33%) in rev-vdW-DF2, 0.48 eV (56%) in RPBE. Of 5 differences over 0.3 eV between those cases, r²SCAN+rVV10 had the right sign in 3, and was off by 0.45 eV (55%) on average. One reference was measured in supercritical CO₂, and one is our slope through two measured rates. No barrier of a metal precursor, or on a nitride, was checked. As a rough test of energies, one molecule's ligand exchanges in r²SCAN+rVV10 released this share of a whole cycle's measured heat, which includes the film's condensation: 72% for Al₂O₃.", "In 97 random steps of this kind, searched with one potential, a second search with twice the tries found a path more than 0.1 eV lower, or one with no barrier, in 16, where barriers averaged 0.9 eV. Three slower ones hadn't ended, and neither search can find a mechanism that wasn't among its routes.", "On our structures, mostly of non-metals, VASP's single points repeated 133 of r²SCAN+rVV10's barriers to 0.008 eV on average (1% of their mean size), and 159 reaction energies to 0.012 eV (1%). A finer k-mesh moved such values by under 0.01 eV on average (under 1%), and by 0.17 eV at most.", "Energies are electronic ones, extrapolated to no smearing, with no zero-point, thermal or entropy terms and no spin–orbit coupling. They hold for this slab and coverage, and the slab's size wasn't varied for this case."], "reacting_bonds": {"site_and_mechanism": "at an OH bonded to one Si, with that group's own hydrogen, from a start that also touches an OH bonded to one Si (as the search began, since a pair that it drew together doesn't meet on the path)", "bonds_to_form": ["H144–C160", "Zn151–O141"], "bonds_to_break": ["O141–H144", "Zn151–C160"], "pairs_that_the_search_drew_together": ["Zn151–O135"]}, "outcome": "One saddle was found on the path.", "values": [{"quantity": "barrier", "definition": "The energy of the saddle less that of the adsorbed complex. The path itself starts 0.12 eV above the latter, and no barrier between those two was calculated.", "eV": {"r²SCAN+rVV10": 0.78, "CCSD(T) on a cluster": 0.93, "HSE06-D3(BJ)": 0.79, "rev-vdW-DF2": 0.71, "RPBE": 0.57, "ωB97M-V": 0.98}, "agreement": "The slab's 4 methods with dispersion span 0.27 eV, or 35% of r²SCAN+rVV10's value.", "zero_point_term_to_add_eV": {"r²SCAN+rVV10": -0.12}}, {"quantity": "saddle's energy from the gas", "definition": "The energy of the saddle less that of the reactants apart. It's negative where the saddle lies below the gas's level.", "eV": {"r²SCAN+rVV10": 0.16, "CCSD(T) on a cluster": 0.25, "HSE06-D3(BJ)": 0.16, "rev-vdW-DF2": 0.26, "RPBE": 1.07, "ωB97M-V": 0.31}, "agreement": "The slab's 4 methods with dispersion agree on the sign, and span 0.15 eV, or 94% of r²SCAN+rVV10's value. RPBE, without dispersion, has the same sign as r²SCAN+rVV10."}, {"quantity": "reverse barrier", "definition": "The energy of the saddle less that of the path's end.", "eV": {"r²SCAN+rVV10": 1.78, "CCSD(T) on a cluster": 1.91, "HSE06-D3(BJ)": 1.79, "rev-vdW-DF2": 1.73, "RPBE": 1.89, "ωB97M-V": 1.91}, "agreement": "The slab's 4 methods with dispersion span 0.18 eV, or 10% of r²SCAN+rVV10's value.", "zero_point_term_to_add_eV": {"r²SCAN+rVV10": -0.14}}, {"quantity": "largest rise", "definition": "Each method's own largest rise from one state to a later one, between the reactants and the products, among the states that it calculated. In r²SCAN+rVV10 it's from the adsorbed complex to the saddle.", "eV": {"r²SCAN+rVV10": 0.78, "CCSD(T) on a cluster": 0.93, "HSE06-D3(BJ)": 0.79, "rev-vdW-DF2": 0.71, "RPBE": 1.07, "ωB97M-V": 0.98}, "agreement": "The slab's 4 methods with dispersion span 0.27 eV, or 35% of r²SCAN+rVV10's value.", "zero_point_term_to_add_eV": {"r²SCAN+rVV10": -0.12}}, {"quantity": "adsorption energy", "definition": "The energy of the adsorbed complex less that of the reactants apart. It's negative where the gas binds, before it reacts. Only places near the reacting sites were searched.", "eV": {"r²SCAN+rVV10": -0.63, "CCSD(T) on a cluster": -0.68, "HSE06-D3(BJ)": -0.62, "rev-vdW-DF2": -0.45, "RPBE": 0.49, "ωB97M-V": -0.67}, "agreement": "The slab's 4 methods with dispersion agree on the sign, and span 0.22 eV, or 35% of r²SCAN+rVV10's value. RPBE, without dispersion, has the opposite sign to r²SCAN+rVV10."}, {"quantity": "reaction energy", "definition": "The energy of the products apart less that of the reactants apart. It's negative where the step releases energy. The surface after was relaxed from this path's end, and may not be in its lowest form.", "eV": {"r²SCAN+rVV10": -1.32, "CCSD(T) on a cluster": -1.34, "HSE06-D3(BJ)": -1.33, "rev-vdW-DF2": -1.23, "RPBE": -0.99, "ωB97M-V": -1.3}, "agreement": "The slab's 4 methods with dispersion agree on the sign, and span 0.10 eV, or 8% of r²SCAN+rVV10's value. RPBE, without dispersion, has the same sign as r²SCAN+rVV10."}, {"quantity": "reaction energy to the lowest product found", "definition": "The same equation's energy, to the lowest product of a separate search over sites and conformers, which a learned potential proposed and DFT relaxed. No path to that product was calculated. This case's series take this value. Its route or site, before it relaxed: at an OH bonded to one Si, with that group's own hydrogen. In it O133 is bonded to Si85 and Zn151; Zn151 is bonded to O133 and C153. It's the lower of the two in r²SCAN+rVV10, but in RPBE the product of the plain reaction energy lies lower.", "eV": {"r²SCAN+rVV10": -1.39, "HSE06-D3(BJ)": -1.4, "rev-vdW-DF2": -1.27, "RPBE": -0.87, "ωB97M-V": -1.36}, "agreement": "The slab's 4 methods with dispersion agree on the sign, and span 0.13 eV, or 9% of r²SCAN+rVV10's value. RPBE, without dispersion, has the same sign as r²SCAN+rVV10."}, {"quantity": "reaction energy before anything leaves", "definition": "The energy of the path's end less that of the reactants apart.", "eV": {"r²SCAN+rVV10": -1.63, "CCSD(T) on a cluster": -1.66, "HSE06-D3(BJ)": -1.62, "rev-vdW-DF2": -1.47, "RPBE": -0.82, "ωB97M-V": -1.6}, "agreement": "The slab's 4 methods with dispersion agree on the sign, and span 0.16 eV, or 10% of r²SCAN+rVV10's value. RPBE, without dispersion, has the same sign as r²SCAN+rVV10."}, {"quantity": "desorption energy of what leaves", "definition": "The energy of the products apart less that of the path's end. It includes the surface's relaxation afterwards, and no barrier to it was searched for.", "eV": {"r²SCAN+rVV10": 0.3, "CCSD(T) on a cluster": 0.32, "HSE06-D3(BJ)": 0.29, "rev-vdW-DF2": 0.23, "RPBE": -0.17, "ωB97M-V": 0.3}, "agreement": "The slab's 4 methods with dispersion agree on the sign, and span 0.07 eV, or 23% of r²SCAN+rVV10's value. RPBE, without dispersion, has the opposite sign to r²SCAN+rVV10.", "zero_point_term_to_add_eV": {"r²SCAN+rVV10": -0.03}}], "rate_constants": {"about": "log₁₀ of rates in s⁻¹ over one saddle at one site, by harmonic transition-state theory. Each takes its method's energies, and r²SCAN+rVV10's quantum vibrations of the atoms that the zero-point terms cover, with those under 50 cm⁻¹ raised to that. The spread is that of the methods with dispersion. It isn't the whole error, since tunnelling, other paths, anharmonic motion and the other atoms' entropy are left out. None is given where a barrier is too low for the theory, or from a molecule that the method binds by under 3kT. They haven't been checked against measurements, and aren't rates of growth or etching.", "tables": [{"of": "From the adsorbed complex over the saddle. The molecule can desorb instead, so this doesn't rank gases by how readily they react.", "rates": [{"celsius": 100, "log10_per_second": {"r²SCAN+rVV10": 3.8, "CCSD(T) on a cluster": 1.7, "HSE06-D3(BJ)": 3.7, "rev-vdW-DF2": 4.7, "RPBE": null, "ωB97M-V": 1.1}, "spread_in_decades": 3.6}, {"celsius": 200, "log10_per_second": {"r²SCAN+rVV10": 5.7, "CCSD(T) on a cluster": 4.1, "HSE06-D3(BJ)": 5.6, "rev-vdW-DF2": 6.5, "RPBE": null, "ωB97M-V": 3.6}, "spread_in_decades": 2.9}, {"celsius": 300, "log10_per_second": {"r²SCAN+rVV10": 7.0, "CCSD(T) on a cluster": 5.6, "HSE06-D3(BJ)": 6.9, "rev-vdW-DF2": 7.6, "RPBE": null, "ωB97M-V": 5.2}, "spread_in_decades": 2.4}, {"celsius": 400, "log10_per_second": {"r²SCAN+rVV10": 7.9, "CCSD(T) on a cluster": 6.7, "HSE06-D3(BJ)": 7.8, "rev-vdW-DF2": 8.4, "RPBE": null, "ωB97M-V": 6.4}, "spread_in_decades": 2.0}]}, {"of": "Backwards from the path's end over the saddle. The molecule can desorb instead, so this doesn't rank gases by how readily they react.", "rates": [{"celsius": 100, "log10_per_second": {"r²SCAN+rVV10": -10.3, "CCSD(T) on a cluster": -12.0, "HSE06-D3(BJ)": -10.3, "rev-vdW-DF2": -9.6, "RPBE": null, "ωB97M-V": -12.0}, "spread_in_decades": 2.4}, {"celsius": 200, "log10_per_second": {"r²SCAN+rVV10": -5.6, "CCSD(T) on a cluster": -7.0, "HSE06-D3(BJ)": -5.6, "rev-vdW-DF2": -5.1, "RPBE": null, "ωB97M-V": -7.0}, "spread_in_decades": 1.9}, {"celsius": 300, "log10_per_second": {"r²SCAN+rVV10": -2.5, "CCSD(T) on a cluster": -3.7, "HSE06-D3(BJ)": -2.6, "rev-vdW-DF2": -2.1, "RPBE": null, "ωB97M-V": -3.7}, "spread_in_decades": 1.6}, {"celsius": 400, "log10_per_second": {"r²SCAN+rVV10": -0.4, "CCSD(T) on a cluster": -1.3, "HSE06-D3(BJ)": -0.4, "rev-vdW-DF2": 0.0, "RPBE": null, "ωB97M-V": -1.3}, "spread_in_decades": 1.3}]}]}, "states": {"about": "All of these are r²SCAN+rVV10's, unless a key names another method. An atom's number is its place in the cell, and a bonded neighbour is any atom within about 1.3 times the sum of the covalent radii, which at a saddle can be a mere contact. Energies count from the surface before the step, with any arriving gas far away. An imaginary wavenumber is from DFT's curvature along a direction that the optimiser's model gave, so its size is a lower limit. Stiff vibrations are the harmonic ones above 1300 cm⁻¹, of the atoms around the reacting bonds alone. A slab's gap and edges are those of the whole thin slab at its k-points, surface states and underside included, so they aren't the material's own. Where a molecule has no bound empty level, its LUMO is a state of its box. The dipole is the whole cell's, and is positive where its positive end is on top.", "in_order": [{"state": "the surface before the step", "is": "a minimum", "lengths_Å": {"O141–H144": 0.97}, "stiff_vibrations_per_cm": [3637, 3641], "bonded_neighbours_Å": {"O135": "H138 0.97, Si87 1.63", "O141": "H144 0.97, Si90 1.63", "H144": "O141 0.97"}, "bader_charges_e": {"O135": -1.46, "O141": -1.46, "H144": 0.61}, "gap_eV": {"r²SCAN+rVV10": 4.69, "HSE06-D3(BJ)": 5.07}, "band_edges_from_the_vacuum_eV": {"r²SCAN+rVV10": {"highest_filled": -6.61, "lowest_empty": -1.92}, "HSE06-D3(BJ)": {"highest_filled": -7.25, "lowest_empty": -2.17}}, "dipole_e_Å": -1.2}, {"state": "the arriving gas", "is": "a molecule of ZnC₄H₁₀", "lengths_Å": {"Zn151–C160": 1.93}, "bonded_neighbours_Å": {"Zn151": "C160 1.93, C153 1.93", "C160": "H164 1.10, H165 1.10, C159 1.53, Zn151 1.93"}, "bader_charges_e": {"Zn151": 0.78, "C160": -0.31}, "homo_lumo_gap_eV": {"r²SCAN+rVV10": 5.15, "HSE06-D3(BJ)": 5.59}}, {"state": "the adsorbed complex", "is": "a minimum off the path, the lowest that was found with the gas whole, which may lie at another site", "energy_eV": -0.63, "lengths_Å": {"Zn151–C160": 1.94, "Zn151–O135": 2.47, "Zn151–Si87": 3.71}, "bonded_neighbours_Å": {"Si87": "O135 1.64, N98 1.71, N96 1.72, N81 1.74", "O135": "H138 0.98, Si87 1.64", "Zn151": "C160 1.94, C153 1.94", "C160": "H165 1.09, H164 1.10, C159 1.54, Zn151 1.94"}, "bader_charges_e": {"Si87": 3.25, "O135": -1.48, "Zn151": 0.84, "C160": -0.3, "sum over the atoms from the gas": 0.01}, "gap_eV": {"r²SCAN+rVV10": 3.79, "HSE06-D3(BJ)": 4.04}, "dipole_e_Å": -1.17}, {"state": "the path's start", "is": "a minimum", "energy_eV": -0.51, "lengths_Å": {"H144–C160": 2.89, "Zn151–O141": 2.56, "O141–H144": 0.98, "Zn151–C160": 1.94, "Zn151–O135": 4.31}}, {"state": "the saddle", "is": "a saddle", "energy_eV": 0.16, "lengths_Å": {"H144–C160": 1.43, "Zn151–O141": 2.21, "O141–H144": 1.22, "Zn151–C160": 2.09, "Zn151–O135": 4.22}, "angles_deg": {"O141–H144–C160": 169, "Zn151–C160–H144": 58, "H144–O141–Zn151": 55, "C160–Zn151–O141": 76}, "imaginary_wavenumber_per_cm": 1189, "bonded_neighbours_Å": {"O135": "H138 0.97, Si87 1.64", "O141": "H144 1.22, Si90 1.62, Zn151 2.21", "H144": "O141 1.22, Zn151 1.81", "Zn151": "H144 1.81, C153 1.92, C160 2.09, O141 2.21", "C160": "H164 1.10, H165 1.10, C159 1.53, Zn151 2.09"}, "bader_charges_e": {"O135": -1.47, "O141": -1.51, "H144": 0.46, "Zn151": 0.92, "C160": -0.42}, "gap_eV": {"r²SCAN+rVV10": 4.68, "HSE06-D3(BJ)": 5.07}, "dipole_e_Å": -0.71}, {"state": "the path's end", "is": "a minimum", "energy_eV": -1.63, "lengths_Å": {"H144–C160": 1.09, "Zn151–O141": 1.81, "O141–H144": 2.63, "Zn151–C160": 3.2, "Zn151–O135": 3.91}, "bonded_neighbours_Å": {"O135": "H138 0.97, Si87 1.64", "O141": "Si90 1.62, Zn151 1.81", "H144": "C160 1.09", "Zn151": "O141 1.81, C153 1.90", "C160": "H164 1.09, H144 1.09, H165 1.09, C159 1.52"}, "bader_charges_e": {"O135": -1.47, "O141": -1.51, "H144": -0.02, "Zn151": 0.97, "C160": 0.04}, "gap_eV": {"r²SCAN+rVV10": 4.68, "HSE06-D3(BJ)": 5.07}, "dipole_e_Å": -0.73}, {"state": "the surface after the step", "is": "a minimum", "lengths_Å": {"Zn151–O141": 1.81, "Zn151–O135": 3.81}, "stiff_vibrations_per_cm": [1444, 3029, 3071, 3600], "bonded_neighbours_Å": {"O135": "H138 0.97, Si87 1.64", "O141": "Si90 1.62, Zn151 1.81", "Zn151": "O141 1.81, C153 1.90"}, "bader_charges_e": {"O135": -1.47, "O141": -1.51, "Zn151": 0.96}, "gap_eV": {"r²SCAN+rVV10": 4.68, "HSE06-D3(BJ)": 5.07}, "band_edges_from_the_vacuum_eV": {"r²SCAN+rVV10": {"highest_filled": -6.1, "lowest_empty": -1.42}, "HSE06-D3(BJ)": {"highest_filled": -6.75, "lowest_empty": -1.68}}, "dipole_e_Å": -0.78}, {"state": "the leaving gas", "is": "a molecule of C₂H₆", "lengths_Å": {"H144–C160": 1.09}, "bonded_neighbours_Å": {"H144": "C160 1.09", "C160": "H165 1.09, H164 1.09, H144 1.09, C159 1.52"}, "bader_charges_e": {"H144": -0.02, "C160": 0.06}, "homo_lumo_gap_eV": {"r²SCAN+rVV10": 8.37, "HSE06-D3(BJ)": 8.77}}]}, "structures": {"about": "Positions in Å of the reacting groups and the atoms that hold them, with the vacuum along +z. The slab is periodic in its plane, so two bonded atoms may be printed a cell apart. The minima and saddles are r²SCAN+rVV10's.", "the path's start": "Si87 8.11 6.01 13.02; Si90 10.46 7.82 13.00; O135 8.65 5.19 14.32; H138 8.45 4.25 14.27; O141 10.93 8.71 14.30; H144 11.85 9.00 14.21; Zn151 10.91 7.94 16.75; C152 8.62 9.66 16.90; C153 9.01 8.18 16.98; H154 8.95 10.11 15.96; H155 7.53 9.81 16.95; H156 9.06 10.24 17.71; H157 8.48 7.61 16.20; H158 8.68 7.75 17.93; C159 13.39 9.35 16.94; C160 12.85 7.93 16.70; H161 13.08 9.72 17.92; H162 14.48 9.40 16.90; H163 13.02 10.06 16.20; H164 13.21 7.55 15.73; H165 13.26 7.24 17.45", "the saddle": "Si87 8.11 6.01 13.01; Si90 10.47 7.84 13.03; O135 8.65 5.19 14.32; H138 8.47 4.24 14.24; O141 10.89 8.73 14.32; H144 11.71 8.42 15.17; Zn151 10.43 8.36 16.45; C152 8.19 10.01 17.18; C153 8.68 8.56 17.21; H154 8.18 10.42 16.17; H155 7.16 10.09 17.56; H156 8.81 10.67 17.79; H157 8.02 7.93 16.62; H158 8.67 8.17 18.23; C159 13.10 9.54 16.86; C160 12.51 8.22 16.34; H161 12.53 9.93 17.71; H162 14.13 9.42 17.19; H163 13.10 10.31 16.09; H164 13.19 7.78 15.60; H165 12.50 7.45 17.12", "the path's end": "Si87 8.11 6.01 13.01; Si90 10.48 7.84 13.03; O135 8.64 5.19 14.32; H138 8.47 4.24 14.25; O141 10.91 8.71 14.32; H144 12.89 8.00 15.90; Zn151 10.06 8.48 15.90; C152 8.24 9.60 17.80; C153 9.12 8.37 17.54; H154 7.50 9.74 17.01; H155 7.69 9.50 18.74; H156 8.83 10.52 17.87; H157 8.51 7.46 17.51; H158 9.85 8.23 18.35; C159 12.83 9.95 16.86; C160 13.12 8.46 16.87; H161 11.77 10.17 16.67; H162 13.07 10.40 17.83; H163 13.41 10.47 16.10; H164 14.17 8.26 17.07; H165 12.54 7.93 17.64"}, "run_times": ["search for the step's paths with the learned potential PET-MAD and D3(BJ) (165 atoms): 6,585 s on 16 vCPUs (AMD EPYC).", "first guesses at the step's saddles with the learned potential PET-MAD and D3(BJ) (165 atoms): 729 s on 16 vCPUs (AMD EPYC).", "searches for saddles and their ends with a learned potential, and not DFT, 3 runs (165 atoms): 19 to 106 s each on one shared H100.", "turning groups about their bonds, with no energies: 5 s on 4 vCPUs (Intel Xeon).", "relaxations with a learned potential, and not DFT, 2 runs (157 to 165 atoms): 32 to 41 s each on one shared H100.", "checks of the proposed structures with the learned potential PET-MAD and D3(BJ), 2 runs (165 atoms): 86 to 368 s each on 8 vCPUs (AMD EPYC).", "r²SCAN+rVV10 relaxation in our DFT code, with the learned potential PET-MAD choosing the steps, 10 runs (150 to 165 atoms): 58 to 233 s each on 16 vCPUs (AMD EPYC, Intel Xeon).", "r²SCAN+rVV10 single point in our DFT code, with a search for lower electronic states, 13 runs (150 to 165 atoms): 54 to 148 s each on 16 vCPUs (AMD EPYC, AMD EPYC 9755, Intel Xeon, Intel Xeon Platinum 8488C).", "r²SCAN+rVV10 relaxation of a molecule in our DFT code, with the learned potential PET-MAD choosing the steps, 3 runs (8 to 15 atoms): 23 to 34 s each on 8 vCPUs (AMD EPYC).", "r²SCAN+rVV10 single point of a molecule in our DFT code, with a search for lower electronic states, 3 runs (8 to 15 atoms): 28 to 37 s each on 8 vCPUs (AMD EPYC, AMD EPYC 9755).", "r²SCAN+rVV10 search for saddles and their ends in our DFT code, with the learned potential PET-MAD choosing the steps (165 atoms): 1,394 s on 16 vCPUs (AMD EPYC).", "search for the lowest product with the learned potential PET-MAD and D3(BJ) (165 atoms): 685 s on 16 vCPUs (AMD EPYC).", "rev-vdW-DF2 single point in our DFT code, with a search for lower electronic states, 2 runs (150 to 157 atoms): 48 to 60 s each on 16 vCPUs (AMD EPYC).", "RPBE single point in our DFT code, with a search for lower electronic states, 2 runs (150 to 157 atoms): 40 to 80 s each on 16 vCPUs (AMD EPYC, Intel Xeon).", "HSE06-D3(BJ) single point in our DFT code, with a search for lower electronic states (157 atoms): 236 s on 16 vCPUs (AMD EPYC).", "ωB97M-V single point in our DFT code, with a search for lower electronic states (157 atoms): 752 s on 16 vCPUs (AMD EPYC).", "rev-vdW-DF2 single point of a molecule in our DFT code, with a search for lower electronic states, 2 runs (8 to 15 atoms): 15 to 21 s each on 8 vCPUs (AMD EPYC).", "RPBE single point of a molecule in our DFT code, with a search for lower electronic states, 2 runs (8 to 15 atoms): 11 to 12 s each on 8 vCPUs (AMD EPYC, Intel Xeon).", "HSE06-D3(BJ) single point of a molecule in our DFT code, with a search for lower electronic states, 2 runs (8 to 15 atoms): 24 to 31 s each on 8 vCPUs (AMD EPYC, Intel Xeon).", "ωB97M-V single point of a molecule in our DFT code, with a search for lower electronic states, 2 runs (8 to 15 atoms): 67 to 85 s each on 8 vCPUs (AMD EPYC, Intel Xeon).", "HSE06-D3(BJ) single point in our DFT code, with a search for lower electronic states (150 atoms): 22 s on one H200.", "ωB97M-V single point in our DFT code, with a search for lower electronic states (150 atoms): 27 s on one H200.", "rev-vdW-DF2 single points on 4 structures in our DFT code, with a search for lower electronic states (165 atoms): 184 s on 16 vCPUs (AMD EPYC).", "RPBE single points on 4 structures in our DFT code, with a search for lower electronic states (165 atoms): 161 s on 16 vCPUs (AMD EPYC).", "HSE06-D3(BJ) single points on 4 structures in our DFT code, with a search for lower electronic states (165 atoms): 740 s on 16 vCPUs (AMD EPYC).", "ωB97M-V single points on 4 structures in our DFT code, with a search for lower electronic states (165 atoms): 3,906 s on 16 vCPUs (AMD EPYC).", "r²SCAN+rVV10 force constants by finite differences in our DFT code, 5 runs (150 to 165 atoms): 385 to 3,511 s each on 16 vCPUs (AMD EPYC, AMD EPYC 9755, Intel Xeon).", "r²SCAN+rVV10 force constants by finite differences in our DFT code, 2 runs (8 to 15 atoms): 152 to 362 s each on 8 vCPUs (AMD EPYC).", "single points of a molecule or a capped cluster in HSE06-D3(BJ), ωB97M-V, r²SCAN+rVV10, in a triple-zeta basis, in our DFT code, 7 runs (8 to 27 atoms): 7 to 97 s each on 8 vCPUs (AMD EPYC, AMD EPYC 9755, Intel Xeon).", "CCSD(T) of a molecule or a capped cluster in a triple-zeta basis, with MP2 in a quadruple-zeta one, in our DFT code, 3 runs (8 to 15 atoms): 12 to 87 s each on 8 vCPUs (AMD EPYC, Intel Xeon).", "CCSD(T) of a molecule or a capped cluster in a triple-zeta basis, with MP2 in a quadruple-zeta one, in our DFT code, 3 runs (27 atoms): 106 to 234 s each on 32 vCPUs (AMD EPYC, Intel Xeon).", "CCSD(T) of a molecule or a capped cluster in a triple-zeta basis, with MP2 in a quadruple-zeta one, in our DFT code (19 atoms): 101 s on 16 vCPUs (Intel Xeon 6975P-C)."]}